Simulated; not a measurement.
{"formula": "RbAg2NbBr8", "space_group": "P-1", "property": "spin–orbit splittings at the band edges", "method": {"name": "r²SCAN with spin–orbit coupling", "program": "dft", "known_error": "In our tests on 11 semiconductors with no atom heavier than tellurium, r²SCAN's split-off energies were typically 5% under the measured ones (in Carrier and Wei, arXiv:cond-mat/0403409), while its gaps are usually too narrow, and its spin splittings have had only one test against measurement (Sakano et al., arXiv:1205.3005)."}, "notes": ["The bands, and so the gap, were made self-consistent with spin–orbit coupling, with no atom moved.", "The crystal has an inversion, which with time reversal keeps every level twofold, so no band's spins are split.", "Coordinates of k are in the reciprocal axes of the conventional cell.", "The remaining notes are on the crystal's structure and ground state.", "r²SCAN+rVV10 puts Cu's and Ag's filled d levels too high, so such a compound's gap is typically 1 to 2 eV too narrow, and can close."], "values": {"r²SCAN_gap_without_the_coupling_eV": 0.25, "r²SCAN_gap_with_the_coupling_eV": 0.24, "valence_top_at": "zone-boundary point k = (0.5, 0, 0.5)", "conduction_bottom_at": "zone-boundary point k = (0.5, 0, 0.5)", "valence_spin_splitting_meV": 0, "valence_spin_splitting_coefficient_α_eV_Å": 0, "conduction_spin_splitting_meV": 0, "conduction_spin_splitting_coefficient_α_eV_Å": 0}, "structure": {"cell": {"a": 6.522, "b": 7.063, "c": 8.836, "alpha": 70.86, "beta": 81.33, "gamma": 82.2}, "sites": [["Rb", "1a", 0, 0, 0], ["Ag", "2i", 0.4746, 0.4988, 0.8113], ["Nb", "1g", 0, 0.5, 0.5], ["Br", "2i", 0.0451, 0.513, 0.7806], ["Br", "2i", 0.1568, 0.8292, 0.3773], ["Br", "2i", 0.3539, 0.3048, 0.4865], ["Br", "2i", 0.5018, 0.8046, 0.9228]], "relaxed_in": "r²SCAN+rVV10", "starting_structure": "a calculated one from the Alexandria database"}, "ground_state": {"method": "r²SCAN+rVV10", "program": "dft", "energy_above_hull_meV_per_atom": 75, "magnetic_order": "none"}, "notes_on_the_results": {"notes": ["Without the coupling, neither edge is a threefold level that lies clear of the other bands, so no split-off energy is given."]}, "run_times": {"this_property": ["r²SCAN single point (12 atoms, 32 k-points): 15 s on 4 vCPUs (Intel Xeon).", "r²SCAN single point (12 atoms, 120 k-points): 9 s on 16 vCPUs (Intel Xeon).", "r²SCAN single point with band energies, 2 runs (12 atoms, 72 k-points): 7 s (bands at 24 k-points) and 18 s (bands at 195 k-points) on 16 vCPUs (Intel Xeon).", "r²SCAN+SOC single point with band energies (12 atoms, 45 k-points, with a search for the band edges over many further k-points): 27 s on 16 vCPUs (Intel Xeon).", "Together these used 17 vCPU-minutes."]}}